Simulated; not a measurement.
{"formula": "PdCu5Zn4", "space_group": "C2/m", "property": "orbital make-up of the electronic states", "method": {"name": "r²SCAN, with Löwdin's projections of the states", "program": "our DFT code", "known_error": "In our tests on 61 crystals, our DFT code and VASP agreed within 0.05 eV on a centre and 1 point on a share nine times in ten, but another choice of orbitals often changes a share by 10 to 60% of itself, and typically moves a centre by 0.1 eV, or by 0.3 for an early metal's d and 0.7 for a metal's p."}, "notes": ["Our DFT code projects the states on free atoms' orbitals, made orthogonal by Löwdin's method, and our own script averages over energy, so counts and shares are approximate.", "A shell's centre is the mean energy of the middle 80% of its filled states, over all its element's atoms, and its marks are the means around their 10% and 90% points. Its count includes its share of the bonds, so a formally empty shell has one too.", "In our tests against measurement (in arXiv:1505.05245 and arXiv:2007.11150), r²SCAN put the d states of Zn and Cd 1.6 to 3.2 eV too high.", "Energies are from the Fermi level, and states are counted down to −12 eV, or −17 for Zn 3d. A shell may have gaps between its marks, so its centre is a mean and needn't be a level. Weight in a distant band can pull a mark far out, and the centre too.", "Densities of states are of both spins, and are converged to about 5%, except beside narrow peaks and in dips. Those at the Fermi level are averaged over about 0.1 eV, so beside a steep edge they take in its tail."], "caution": "Some of these results are doubtful; see the notes after them.", "values": {"filled_shells": {"Pd 4d": {"electrons_per_atom": 9.6, "centre_eV": -3.48, "lower_mark_eV": -5.6, "upper_mark_eV": -1.9}, "Cu 3d": {"electrons_per_atom": 9.8, "centre_eV": -3.23, "lower_mark_eV": -4.5, "upper_mark_eV": -2.2}, "Zn 3d": {"electrons_per_atom": 10.0, "centre_eV": -7.73, "lower_mark_eV": -8.2, "upper_mark_eV": -7.1}}, "states_at_the_fermi_level_per_eV_per_atom": 0.29, "mean_states_per_eV_per_atom_in_ranges_from_the_fermi_level": {"−1.5 to 0 eV": 0.29, "−0.3 to 0 eV": 0.3, "0 to 0.3 eV": 0.28, "0 to 1.5 eV": 0.25}, "shares_at_the_fermi_level_percent": {"Cu 3d": 16, "Pd 4d": 7, "Zn 3d": 1, "the rest": 76}, "states_at_the_fermi_level_per_eV_per_atom_of_its_element": {"Pd 4d": 0.2, "Cu 3d": 0.091, "Zn 3d": 0.007}}, "structure": {"cell": {"a": 13.397, "b": 3.701, "c": 5.233, "beta": 103.6}, "sites": [["Pd", "2a", 0, 0, 0], ["Cu", "2c", 0, 0, 0.5], ["Cu", "4i", 0.1997, 0, 0.5993], ["Cu", "4i", 0.3961, 0, 0.2045], ["Zn", "4i", 0.2004, 0, 0.1008], ["Zn", "4i", 0.4019, 0, 0.6905]], "relaxed_in": "r²SCAN", "starting_structure": "a calculated one from the Alexandria database"}, "ground_state": {"method": "r²SCAN", "program": "our DFT code", "energy_above_hull_meV_per_atom": 26, "magnetic_order": "none"}, "notes_on_the_results": {"notes": ["Within 1.5 eV of the Fermi level the density of states, per eV and atom and averaged over about 0.1 eV, is highest (0.35) at the lower end of that range. Within 1.5 eV of the Fermi level it is lowest (0.22) at the upper end of that range.", "The rest of the states lies in shells that aren't named, such as most elements' outer s, or in no orbital, as between the atoms. At the Fermi level it is so large that the named shells are a poor description. Most metals' empty p shells aren't projected on, so their neighbours' counts and shares take in part of that weight."]}, "run_times": {"this_property": ["Our DFT code, r²SCAN single point with density of states (10 atoms, 700 k-points, 4,212-point k-mesh for the density of states): 67 s on 16 vCPUs (AMD EPYC)."]}}